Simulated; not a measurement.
{"formula": "Mn7(HPO4)4(PO4)2", "space_group": "P-1", "property": "band gap", "method": {"name": "HSE06, without phonons or spin–orbit coupling", "program": "dft"}, "notes": ["The least direct gap is taken within one spin.", "Excitations within a partly filled d shell can absorb light far below this gap.", "Coordinates of k are in the reciprocal axes of the conventional cell.", "The remaining notes are on the crystal's structure and ground state.", "r²SCAN+U can choose the wrong magnetic order, or give one to a crystal that really has none."], "caution": "The crystal's structure or ground state is in some doubt; see the notes after the results.", "values": {"band_gap_eV": 4.8, "gap_type": "indirect", "valence_top_at": "zone-boundary point k = (−0.5, 0.5, 0.5)", "conduction_bottom_at": "Γ", "least_direct_gap_eV": 5.04, "least_direct_gap_at": "Γ", "sizes_of_the_largest_moments_within_atomic_spheres_μB": {"Mn": 4.31}}, "structure": {"cell": {"a": 6.622, "b": 8.063, "c": 9.748, "alpha": 104.17, "beta": 109.74, "gamma": 101.02}, "sites": [["Mn", "1a", 0, 0, 0], ["Mn", "2i", 0.0514, 0.7149, 0.513], ["Mn", "2i", 0.2815, 0.8163, 0.2821], ["Mn", "2i", 0.3876, 0.454, 0.113], ["H", "2i", 0.1808, 0.8749, 0.8099], ["H", "2i", 0.3703, 0.4217, 0.5548], ["P", "2i", 0.0828, 0.5792, 0.8259], ["P", "2i", 0.2296, 0.1419, 0.7808], ["P", "2i", 0.4157, 0.2336, 0.3759], ["O", "2i", 0.0228, 0.1655, 0.665], ["O", "2i", 0.0481, 0.5445, 0.6554], ["O", "2i", 0.1062, 0.7784, 0.9014], ["O", "2i", 0.1245, 0.5401, 0.1677], ["O", "2i", 0.2105, 0.9339, 0.7322], ["O", "2i", 0.2249, 0.185, 0.9423], ["O", "2i", 0.262, 0.0618, 0.2427], ["O", "2i", 0.2803, 0.2979, 0.476], ["O", "2i", 0.2961, 0.5346, 0.9098], ["O", "2i", 0.3849, 0.8028, 0.512], ["O", "2i", 0.4469, 0.2384, 0.7753], ["O", "2i", 0.4905, 0.3861, 0.3212]], "relaxed_in": "r²SCAN+U (U = 1.7 eV on Mn)", "starting_structure": "a measured one from the Crystallography Open Database"}, "ground_state": {"method": "r²SCAN+U", "program": "dft", "energy_above_hull_meV_per_atom": 0, "band_gap_eV": 3.71, "magnetic_order": "ferrimagnetic", "kind_of_order_is_decided_in_this_method": false}, "notes_on_the_results": {"notes": ["Both edges belong to the majority spin.", "The remaining notes are on the crystal's structure and ground state.", "The magnetic order is undecided, since the lowest states are too close to rank with confidence.", "The gap depends on the order: in r²SCAN+U and on the same k-points, another state, with opposed spins and no net moment, has a gap that is 0.19 eV wider."], "on_the_method": {"known_error": "We have no test on such salts of divalent manganese, and in our tests on ten ionic halides without moments, to which it gave 4 to 6 eV, HSE06 was 1.1 to 2.6 eV narrower than the measured band gap."}}, "run_times": {"this_property": ["HSE06 single point with band energies (41 atoms, 12 k-points, bands at 6 k-points, spin-polarised): 62 s on 16 vCPUs (AMD EPYC)."]}}